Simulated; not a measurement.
{"formula": "Sc2GeO5", "space_group": "C2/c", "property": "surface energy and band edges", "of": {"face": "(1 0 0)", "termination": "O, with ScO at 0.23 Å, GeO at 0.33 Å, ScO at 0.47 Å, O at 0.66 Å, O at 1.80 Å, ScO at 2.02 Å, GeO at 2.15 Å, ScO at 2.28 Å, O at 2.50 Å, O at 3.64 Å and ScO at 3.83 Å beneath it as cut"}, "method": {"name": "r²SCAN on a slab, with HSE06 for the band edges that are marked so", "program": "dft", "known_error": "In our tests on ten faces, ionisation energies were on average 0.4 eV off in HSE06 and 0.8 in r²SCAN, and up to 1.1 and 1.7 too low (MgO), and seven faces' affinities 0.3 and 0.4 eV off on average, and up to 0.9 and 1.2; the surface energy is untested."}, "notes": ["The band edges are the crystal's own, and leave out the face's states in the gap.", "The cut breaks 7.2 Sc–O (2.05 to 2.13 Å) and 3.6 Ge–O (1.74 Å) bonds per nm², for the two new faces together.", "The slab is bare and stoichiometric. A learned potential (PET-OMat) chose its cut and starting positions, from which r²SCAN relaxed it, with its middle held. A reconstruction may have been missed.", "The remaining notes are on the crystal's structure and ground state.", "The gap in r²SCAN is typically 20 to 30% too narrow, by our tests."], "caution": "The crystal's structure or ground state is in some doubt; see the notes after the results.", "values": {"surface_energy_J_per_m2": 1.12, "ionisation_energy_eV": 6.9, "electron_affinity_eV": 1.95, "ionisation_energy_hse06_eV": 7.65, "electron_affinity_hse06_eV": 1.47, "gap_at_face_eV": 4.5, "filled_surface_states_above_valence_top_eV": 0.12, "empty_surface_states_below_conduction_bottom_eV": 0.32, "tensile_surface_stress_averaged_over_directions_N_per_m": 0.8, "outer_atoms_move_out_from_slab_middle_A": {"O": 0.1}}, "structure": {"cell": {"a": 10.918, "b": 10.491, "c": 10.655, "beta": 93.48}, "sites": [["Sc", "8f", 0.0113, 0.1405, 0.4299], ["Sc", "8f", 0.1548, 0.3512, 0.9382], ["Sc", "8f", 0.1767, 0.3152, 0.2454], ["Ge", "4e", 0, 0.8564, 0.25], ["Ge", "8f", 0.1674, 0.3938, 0.544], ["O", "4e", 0, 0.237, 0.25], ["O", "8f", 0.0128, 0.0482, 0.6149], ["O", "8f", 0.0319, 0.3065, 0.5466], ["O", "8f", 0.1366, 0.2305, 0.7805], ["O", "8f", 0.1537, 0.4557, 0.1135], ["O", "8f", 0.1663, 0.2026, 0.075], ["O", "8f", 0.1761, 0.4536, 0.3881], ["O", "8f", 0.1971, 0.1775, 0.3962]], "relaxed_in": "r²SCAN", "starting_structure": "a calculated one from the Materials Project", "slab": {"atoms": 144, "thickness_A": 16.3, "surface_cell": {"a": 10.49, "b": 10.65, "gamma": 90.0}}}, "ground_state": {"method": "r²SCAN", "program": "dft", "energy_above_hull_meV_per_atom": 0, "magnetic_order": "none"}, "notes_on_the_results": {"notes": ["Relaxing forms new Ge–O bonds of 1.79 Å in place of severed ones.", "The remaining notes are on the crystal's structure and ground state.", "Learned potentials relaxed some other structures of this formula and put them higher, and DFT didn't calculate them, so one may still be lower."]}, "run_times": {"this_property": ["The learned potential PET-OMat, first guess at the structure, which DFT may not use (48 atoms): 10 s on 4 vCPUs (Intel Xeon).", "The learned potential PET-OMat, screening and relaxations of candidate slabs, 4 runs: from 3.2 min (at most 128 atoms, 1 face) to 13 min (at most 200 atoms, 9 faces) on 16 vCPUs (AMD EPYC), summing to 30 min.", "r²SCAN relaxation in a fixed cell, 6 runs (cell with vacuum): from 17 s (48 atoms, 9 k-points, 5 steps) to 1.8 min (144 atoms, 4 k-points, 5 steps) on 16 vCPUs (AMD EPYC), summing to 6.0 min.", "r²SCAN single point, 9 runs: from 10 s (48 atoms, 24 k-points) to 74 s (144 atoms, 6 k-points, cell with vacuum) on 16 vCPUs (AMD EPYC), summing to 5.6 min.", "r²SCAN single point, 3 runs (48 atoms): from 22 s (3×3×3 k-mesh) to 52 s (20 k-points) on 4 vCPUs (Intel Xeon), summing to 2.0 min.", "r²SCAN single point with band energies, 4 runs: from 14 s (48 atoms, 16 k-points, bands at 1 k-point) to 2.7 min (144 atoms, 6 k-points, bands at 17 k-points, cell with vacuum) on 16 vCPUs (AMD EPYC), summing to 7.2 min.", "r²SCAN single point with band energies (48 atoms, 8 k-points, bands at 1 k-point): 25 s on 4 vCPUs (AMD EPYC).", "HSE06 single point with band energies (48 atoms, 8 k-points, bands at 2 k-points): 66 s on 16 vCPUs (AMD EPYC).", "HSE06 single point, 2 runs (96 atoms, 4 k-points, cell with vacuum): 2.4 to 2.5 h each on 32 vCPUs (AMD EPYC).", "HSE06 single point (48 atoms, 4 k-points, cell with vacuum): 12 min on 16 vCPUs (AMD EPYC).", "Together these used 174 vCPU-hours.", "These runs were for 3 cuts of its faces together."]}}